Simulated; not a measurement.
{"material": "amorphous SiO₂/largely crystalline HfO₂ with an oxide layer of 75% Sc and 25% C", "family": "dipole layers between amorphous silica and largely crystalline hafnia", "design": {"dopant": "Sc", "codopant": "C", "share": 25}, "added_cations_1e14_per_cm2": {"C": 1.81, "Sc": 5.44}, "method": "Learned potentials made this structure. NEP89 quenched the two films, and PET-MAD relaxed them, and then, with every mass set to 25 u, melted the middle of the stack at 5000 K, held it at 3200 K for 4.5 ps, cooled it to 1400 K in 9 ps and then to 100 K, and relaxed it. r²SCAN at 500 eV (PAW, Γ point, dipole correction) then relaxed it for up to 12 steps, towards 0.12 eV/Å. Atoms tagged 0 stayed where the potentials put them, and those tagged 2 moved as one body. The undoped stacks' and crystalline oxides' values were calculated beforehand in the DFT code, with the same PAW files. A threshold shift is the vacuum step of a blank, which is the same stack with a layer of HfO₂, less this stack's. In trials with C alone, no chain of bonds joined the silica to the hafnia in 12 of 16 cells. The shift of such a cell is that of two separate faces with the oxide between them, and not of a bonded gate stack. About half of the carbon was free CO₂.", "check_against_measurements": "This method missed its check: for six elements, differences between mean shifts were 0.32 V off, where 0.25 was allowed and predicting no change gives 0.44. That supports a large change's direction, and not its size. The other quantities are unchecked. No measured shift was compared for C. Measured with Sc alone, in other stacks: −0.05 V for a whole film of its oxide, with fixed charge taken out (Adachi et al., ECS Transactions 11(4), 157, 2007).", "limits": "There is no silicon channel, gate metal or fixed charge, and the layer was put at the interface by hand. The potentials have no explicit long-range electrostatics. PET-MAD's energies favour large dipoles more than r²SCAN's do, so it probably exaggerates differences between layers. The slab's free faces can set its gap. The melt's height is fixed by an assumed volume for each oxide, which the added thickness mostly repeats.", "note": "This is one small glass. Its step scatters from glass to glass by 0.6 to 1.2 V, depending on the layer, so only the mean of many is a prediction. A state's shares are as the DFT code divides it among the atoms, and another division would give other shares.", "zero_of_the_shifts": "The blank only adds HfO₂ to HfO₂, which should shift nothing, yet its vacuum step lies 0.26 ± 0.05 V from that of the stack with no layer, for an unknown cause. So the zero of these shifts is unsure by about that much, and those from the blank were mostly more negative than the measured ones. This layer's mean shift is negative from the blank and positive from the stack with no layer, so the calculation doesn't show which way it moves a threshold.", "threshold_shift_of_all_cells_V": {"mean": -0.112, "standard_error": 0.085, "cells": 128, "mean_from_the_stack_with_no_layer": 0.152}, "r2SCAN": {"vacuum_step_hafnia_less_silica_eV": -1.086, "slab_gap_eV": 3.464, "highest_filled_state_shares": {"Si": 0.02, "O": 0.95, "Hf": 0.03, "Sc": 0.0, "C": 0.0}, "lowest_empty_state_shares": {"Si": 0.01, "O": 0.2, "Hf": 0.0, "Sc": 0.78, "C": 0.02}, "threshold_shift_V": -1.218, "largest_force_left_eV_per_angstrom": 0.696, "dopants": {"C": {"effective_coordination_number": 2.44, "oxygen_bond_angstrom": 1.22, "share_of_its_oxygens_on_Si": 0.0, "share_of_its_oxygens_on_Hf": 0.2}, "Sc": {"effective_coordination_number": 4.83, "oxygen_bond_angstrom": 2.079, "share_of_its_oxygens_on_Si": 0.46, "share_of_its_oxygens_on_Hf": 0.42}}, "Si_O_Si_bridges": 42, "oxygens_on_one_Si": 12, "O_O_bonds": 0}, "structure_from_the_learned_potentials": {"cell_angstrom": [10.5, 10.5, 29.0], "elements": "Si O Si Si Si O O Si O O Si O O O O O Si O Si O O O O Si O Si Si O O O O Si O O O Si Si Si O O O Si Si Si Si O Si O O O O O O Si O O Si O O O O O O O O O Si O O Si O O Hf Hf O O O O Hf O Hf O O O O O O O Hf O O O O Hf Hf O O O Hf Hf O O Hf Hf O O O Hf O O O O O O O Hf Hf O Hf O O O O O O O O Hf O Hf O Hf Hf O O Hf O Hf O Hf O Hf Hf O O O O O O O Sc O O O O Sc Sc Sc O C C O Sc Sc O", "tags": "000101000001100001110101011000110100001110110110101011000011010011101011212221211122111211212222122122212211221122212211112211121211211221221111111111111111111111111", "positions_angstrom": [[4.517, 4.554, 6.187], [3.075, 4.313, 6.88], [4.161, 9.939, 6.204], [6.759, 4.525, 13.693], [8.043, 7.101, 6.27], [4.289, 0.824, 10.209], [4.951, 3.144, 5.53], [3.866, 0.668, 8.685], [1.1, 3.578, 8.547], [8.564, 9.489, 8.636], [5.426, 1.963, 6.547], [8.04, 10.121, 11.483], [10.1, 1.532, 12.021], [9.339, 2.092, 8.275], [1.422, 2.11, 6.44], [8.844, 5.83, 5.673], [1.598, 0.598, 7.02], [6.347, 8.526, 12.698], [3.571, 0.792, 11.671], [10.411, 9.862, 10.471], [9.036, 8.365, 6.332], [1.673, 3.369, 11.547], [6.899, 2.22, 7.113], [8.752, 5.877, 15.938], [2.257, 0.732, 8.499], [5.15, 5.813, 11.228], [8.907, 9.347, 10.209], [7.51, 6.721, 7.767], [4.508, 1.939, 7.901], [8.569, 0.456, 6.378], [4.061, 8.08, 14.014], [7.882, 8.545, 12.282], [5.689, 4.797, 7.294], [4.03, 4.631, 11.365], [2.621, 10.382, 5.985], [6.006, 6.187, 8.066], [9.541, 4.578, 6.389], [8.461, 1.982, 6.894], [4.467, 7.257, 11.581], [5.692, 6.014, 9.679], [0.432, 9.78, 13.122], [9.264, 9.726, 7.168], [3.071, 3.718, 12.349], [2.97, 8.584, 15.115], [1.624, 3.633, 6.994], [2.003, 0.574, 11.419], [0.527, 0.103, 11.81], [5.227, 0.574, 5.732], [6.338, 5.378, 12.32], [0.638, 4.596, 6.129], [10.212, 3.772, 13.32], [5.017, 7.252, 7.345], [3.712, 8.472, 16.513], [4.738, 8.469, 12.633], [9.304, 4.631, 8.022], [4.519, 5.859, 5.196], [5.155, 7.275, 5.719], [0.322, 10.137, 7.213], [7.62, 3.129, 13.29], [4.249, 9.986, 12.324], [6.736, 7.377, 5.335], [8.771, 8.34, 13.528], [4.384, 8.617, 5.298], [4.37, 9.854, 7.844], [7.829, 5.367, 14.644], [9.799, 3.571, 10.51], [0.114, 3.172, 11.904], [8.979, 3.137, 5.872], [2.511, 10.148, 14.958], [10.008, 3.449, 8.907], [6.855, 1.912, 10.9], [10.035, 4.775, 15.95], [3.689, 2.856, 22.284], [1.754, 6.49, 19.692], [8.932, 1.445, 21.799], [3.691, 1.484, 23.758], [1.942, 3.974, 21.982], [3.681, 10.475, 19.996], [0.19, 2.859, 22.279], [7.353, 5.346, 19.793], [5.41, 1.217, 19.594], [3.575, 2.228, 16.247], [5.438, 1.445, 21.798], [3.687, 6.744, 23.729], [5.331, 10.313, 18.11], [0.02, 5.501, 19.011], [7.474, 0.21, 19.412], [1.944, 9.231, 21.97], [5.596, 6.46, 19.647], [9.057, 3.009, 18.305], [7.19, 4.304, 23.802], [2.734, 4.879, 19.356], [3.686, 4.302, 23.804], [0.193, 8.114, 22.25], [5.438, 5.452, 23.368], [8.938, 3.971, 21.987], [0.033, 0.182, 19.407], [3.695, 9.54, 23.788], [8.942, 0.189, 23.376], [0.301, 9.129, 18.16], [5.437, 3.972, 21.992], [0.192, 4.304, 23.797], [7.192, 8.11, 22.254], [3.588, 3.66, 18.034], [0.189, 6.744, 23.722], [5.435, 6.699, 21.776], [5.508, 2.516, 17.947], [8.908, 6.658, 19.533], [5.447, 9.228, 21.973], [1.942, 6.704, 21.772], [3.798, 2.205, 12.459], [5.23, 4.959, 18.333], [7.187, 1.486, 23.76], [0.194, 9.542, 23.788], [0.191, 1.485, 23.749], [9.028, 1.602, 19.723], [3.694, 8.111, 22.252], [7.187, 6.744, 23.731], [7.14, 3.879, 18.209], [5.577, 7.796, 18.178], [1.819, 2.424, 18.13], [2.183, 10.408, 17.984], [8.934, 6.7, 21.773], [7.196, 9.541, 23.793], [8.031, 5.679, 17.394], [1.858, 7.852, 18.244], [0.287, 2.564, 20.254], [1.941, 5.452, 23.361], [0.104, 7.833, 20.175], [7.187, 2.858, 22.285], [2.184, 4.682, 16.777], [7.066, 9.172, 18.224], [8.939, 5.452, 23.363], [1.693, 7.521, 14.942], [7.167, 7.921, 20.092], [5.444, 0.19, 23.377], [1.945, 1.448, 21.797], [1.888, 1.047, 16.273], [8.942, 9.229, 21.971], [1.945, 0.19, 23.374], [3.729, 7.568, 20.045], [1.972, 1.187, 19.711], [3.752, 8.971, 18.414], [5.483, 3.987, 14.498], [3.74, 2.518, 19.948], [6.424, 0.719, 14.738], [7.04, 3.772, 9.547], [0.189, 9.908, 16.374], [8.62, 0.726, 14.66], [0.349, 2.292, 15.931], [5.55, 2.422, 15.706], [7.439, 3.083, 16.264], [8.415, 7.908, 10.836], [8.93, 8.284, 18.227], [7.116, 2.637, 20.081], [10.373, 8.719, 14.732], [0.4, 3.858, 17.748], [9.243, 3.072, 15.069], [9.488, 7.26, 15.786], [6.948, 2.86, 10.226], [7.526, 0.322, 15.293], [2.66, 4.473, 13.703], [8.018, 1.303, 12.76], [1.581, 5.373, 15.078], [7.598, 10.098, 16.312]]}, "structure_after_r2SCAN": {"cell_angstrom": [10.5, 10.5, 29.0], "elements": "Si O Si Si Si O O Si O O Si O O O O O Si O Si O O O O Si O Si Si O O O O Si O O O Si Si Si O O O Si Si Si Si O Si O O O O O O Si O O Si O O O O O O O O O Si O O Si O O Hf Hf O O O O Hf O Hf O O O O O O O Hf O O O O Hf Hf O O O Hf Hf O O Hf Hf O O O Hf O O O O O O O Hf Hf O Hf O O O O O O O O Hf O Hf O Hf Hf O O Hf O Hf O Hf O Hf Hf O O O O O O O Sc O O O O Sc Sc Sc O C C O Sc Sc O", "tags": "000101000001100001110101011000110100001110110110101011000011010011101011212221211122111211212222122122212211221122212211112211121211211221221111111111111111111111111", "positions_angstrom": [[4.517, 4.554, 6.187], [3.075, 4.313, 6.88], [4.161, 9.939, 6.204], [6.928, 4.369, 13.479], [8.043, 7.101, 6.27], [4.349, 0.862, 10.175], [4.951, 3.144, 5.53], [3.866, 0.668, 8.685], [1.1, 3.578, 8.547], [8.564, 9.489, 8.636], [5.426, 1.963, 6.547], [8.216, 9.956, 11.394], [10.243, 1.426, 11.961], [9.339, 2.092, 8.275], [1.422, 2.11, 6.44], [8.844, 5.83, 5.673], [1.598, 0.598, 7.02], [6.522, 8.156, 12.09], [3.723, 0.642, 11.654], [10.572, 9.948, 10.202], [9.036, 8.365, 6.332], [1.82, 3.182, 11.481], [6.899, 2.22, 7.113], [9.037, 5.553, 15.642], [2.257, 0.732, 8.499], [5.203, 5.633, 11.16], [9.121, 9.278, 10.127], [7.51, 6.721, 7.767], [4.508, 1.939, 7.901], [8.569, 0.456, 6.378], [4.522, 7.983, 13.864], [8.089, 8.363, 12.15], [5.689, 4.797, 7.294], [4.182, 4.372, 11.292], [2.621, 10.382, 5.985], [6.006, 6.187, 8.066], [9.541, 4.578, 6.389], [8.461, 1.982, 6.894], [4.376, 7.004, 11.493], [5.743, 5.946, 9.644], [0.394, 9.467, 12.747], [9.264, 9.726, 7.168], [3.2, 3.537, 12.318], [3.22, 8.447, 14.736], [1.624, 3.633, 6.994], [2.166, 0.407, 11.429], [0.643, 0.019, 11.628], [5.227, 0.574, 5.732], [6.465, 5.262, 12.163], [0.638, 4.596, 6.129], [10.388, 3.711, 13.227], [5.017, 7.252, 7.345], [3.825, 8.432, 16.195], [4.943, 8.261, 12.363], [9.304, 4.631, 8.022], [4.519, 5.859, 5.196], [5.155, 7.275, 5.719], [0.322, 10.137, 7.213], [7.788, 3.008, 13.011], [4.497, 9.8, 12.088], [6.736, 7.377, 5.335], [8.697, 8.23, 13.56], [4.384, 8.617, 5.298], [4.37, 9.854, 7.844], [7.993, 5.22, 14.414], [9.867, 3.515, 10.509], [0.255, 3.057, 11.833], [8.979, 3.137, 5.872], [2.693, 9.981, 14.462], [10.008, 3.449, 8.907], [6.909, 1.667, 10.703], [10.183, 4.344, 15.794], [3.863, 2.602, 21.842], [1.968, 6.203, 19.246], [9.106, 1.191, 21.357], [3.865, 1.23, 23.317], [2.116, 3.72, 21.54], [3.862, 10.301, 19.608], [0.364, 2.605, 21.838], [7.447, 5.086, 19.386], [5.601, 0.981, 19.198], [3.766, 2.031, 15.856], [5.612, 1.191, 21.356], [3.861, 6.489, 23.288], [5.536, 10.054, 17.758], [0.259, 5.167, 18.755], [7.651, -0.069, 19.057], [2.118, 8.976, 21.528], [5.629, 6.121, 19.187], [9.199, 2.67, 17.873], [7.364, 4.05, 23.361], [3.49, 4.922, 19.135], [3.86, 4.047, 23.362], [0.367, 7.86, 21.808], [5.612, 5.198, 22.926], [9.112, 3.717, 21.546], [0.205, -0.072, 19.025], [3.87, 9.286, 23.346], [9.116, -0.065, 22.934], [0.491, 8.845, 17.811], [5.612, 3.718, 21.55], [0.366, 4.05, 23.355], [7.366, 7.856, 21.813], [3.822, 3.489, 17.696], [0.363, 6.49, 23.28], [5.609, 6.445, 21.334], [5.675, 2.258, 17.563], [9.052, 6.373, 19.1], [5.621, 8.974, 21.531], [2.116, 6.449, 21.33], [3.913, 2.017, 12.516], [5.521, 4.724, 17.672], [7.361, 1.232, 23.318], [0.368, 9.287, 23.346], [0.366, 1.231, 23.308], [9.185, 1.295, 19.31], [3.868, 7.857, 21.81], [7.361, 6.49, 23.289], [7.31, 3.612, 17.827], [5.701, 7.524, 17.791], [2.098, 2.223, 17.77], [2.33, 10.175, 17.63], [9.108, 6.446, 21.331], [7.37, 9.286, 23.352], [8.321, 5.512, 17.109], [2.047, 7.574, 17.833], [0.456, 2.348, 19.773], [2.115, 5.198, 22.919], [0.291, 7.583, 19.713], [7.361, 2.603, 21.843], [2.296, 4.587, 16.68], [7.231, 8.875, 17.888], [9.113, 5.197, 22.921], [1.996, 7.369, 14.492], [7.373, 7.661, 19.65], [5.619, -0.065, 22.935], [2.12, 1.193, 21.355], [2.151, 0.815, 15.907], [9.116, 8.975, 21.529], [2.119, -0.064, 22.932], [3.883, 7.439, 19.682], [2.144, 0.957, 19.3], [3.932, 8.785, 18.086], [5.641, 3.822, 14.254], [3.933, 2.336, 19.563], [6.695, 0.5, 14.247], [7.004, 3.654, 9.524], [0.388, 9.586, 16.003], [8.873, 0.59, 14.429], [0.607, 1.967, 15.62], [5.726, 2.186, 15.337], [7.602, 2.852, 15.888], [8.872, 7.804, 10.794], [9.112, 7.995, 17.739], [7.292, 2.383, 19.655], [10.58, 8.454, 14.4], [0.54, 3.498, 17.537], [9.463, 2.725, 14.83], [10.124, 6.698, 15.299], [6.944, 2.68, 10.118], [7.757, 0.136, 14.955], [2.77, 4.352, 13.625], [8.045, 1.152, 12.58], [1.616, 5.291, 14.932], [7.73, 9.959, 15.987]]}, "run_times": ["melt and quench of 2 cells with the learned potential PET-MAD, 64 runs (165 atoms): 2,082 to 5,912 s each on 4 vCPUs (AMD EPYC, Intel Xeon).", "r²SCAN relaxation, 128 runs (165 atoms): 123 to 1,053 s each on 16 vCPUs (AMD EPYC, Intel Xeon).", "HSE06 single point, 4 runs (165 atoms): 531 to 640 s each on 16 vCPUs (AMD EPYC, Intel Xeon)."]}